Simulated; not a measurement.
{"formula": "PdPt2Te4", "space_group": "C2/m", "property": "plasma frequency and Fermi velocity", "method": {"name": "r²SCAN", "program": "The DFT code and BoltzTraP2 26.3.1", "known_error": "In our tests on 28 metals, its plasma frequencies missed the measured ones by 13% in the median and were mostly too high, most of all in the magnets Fe and FeSn, at 1.7 and 2.6 times the measured."}, "notes": ["BoltzTraP2 interpolated the bands from 2684 irreducible k-points. The sums over the Fermi surface are at 300 K, without spin–orbit coupling. The plasma frequency is Drude's, unscreened. All electrons are taken to have one mean free path λ, which isn't calculated. Correlations that make electrons heavier are left out."], "values": {"plasma_frequency_eV": 3.31, "rms_fermi_velocity_1e5_m_per_s": 5.33, "resistivity_times_mean_free_path_1e-16_ohm_m2": 26.1, "lowest_plasma_frequency_eV": 3.13, "highest_plasma_frequency_eV": 3.6, "resistivity_times_mean_free_path_along_best_axis_1e-16_ohm_m2": 22.5, "resistivity_times_mean_free_path_along_worst_axis_1e-16_ohm_m2": 28.5}, "structure": {"cell": {"a": 13.599, "b": 4.147, "c": 7.017, "beta": 121.31}, "sites": [["Pd", "2a", 0, 0, 0], ["Pt", "4i", 0.2543, 0, 0.2637], ["Te", "4i", 0.1281, 0, 0.4658], ["Te", "4i", 0.3653, 0, 0.0316]], "relaxed_in": "r²SCAN", "starting_structure": "a calculated one from the Alexandria database"}, "ground_state": {"method": "r²SCAN", "program": "dft", "energy_above_hull_meV_per_atom": 78, "magnetic_order": "none"}, "notes_on_the_results": {"notes": ["The plasma frequency is 3.60 eV at 14° from the normal to the bc plane, 3.16 along b and 3.13 at 14° from c, with a root mean square of 3.31. On their own k-mesh, these sums have 0.36 states per eV and atom at the Fermi level.", "The resistivity times λ is 22.5 × 10⁻¹⁶ Ω m² at 10° from the normal to the bc plane, 28.2 along b and 28.5 at 10° from c, with a harmonic mean of 26.1."]}, "run_times": {"this_property": ["r²SCAN single point with band energies, 8 runs (7 atoms, 288 k-points): from 14 s (bands at 137 k-points) to 24 s (bands at 1,342 k-points) on 16 vCPUs (AMD EPYC), summing to 2.6 min.", "BoltzTraP2, band interpolation and Boltzmann transport, 4 runs (7 atoms, 5 bands): from 4 s (137 irreducible k-points) to 33 s (2,684 irreducible k-points) on 4 vCPUs (AMD EPYC), summing to 48 s.", "Together these used 45 vCPU-minutes."]}}